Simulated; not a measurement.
{"formula": "Gd2AuGe", "space_group": "Amm2", "property": "Mössbauer parameters", "of": {"nucleus": "155Gd"}, "method": {"name": "r²SCAN", "program": "dft", "known_error": "In our tests its isomer shifts missed 17 measured ones by 0.02 mm/s on average, of a range of 0.7."}, "notes": ["The parameters are for atoms at rest. Velocities are for the γ ray of 86.5 keV. The coupling is eQVzz, for the ground level's tabulated quadrupole moment Q of +1270 mb (Stone, IAEA, INDC(NDS)-0833, 2021). A site's number counts its element's sites in the structure's order.", "The isomer shift is against a source in SmPd₃, from the density at the nucleus by a straight line that is fitted to the measured shifts of 17 sites. Thirteen of those sites are in closely related silicides, and none is in an oxide. In our tests on three metals, Vzz was 0.4 to 1.6 times the measured one.", "Spin–orbit coupling is left out, which can move the gradients at and beside Gd and Au. In our tests it moved some heavy elements' by next to nothing, and Bi's in Bi₂Se₃ by over half.", "The gradients are those of the magnetic state, whose order, uneven filling of the orbitals or slight distortion can give a site a gradient or an asymmetry that the structure's symmetry forbids.", "Where the asymmetry is near 1, the signs and Vzz's axis say little.", "The remaining notes are on the crystal's structure and ground state.", "r²SCAN can choose the wrong magnetic order in a metal."], "values": {"sites": {"Gd1": {"isomer_shift_mm_per_s": 0.41, "quadrupole_coupling_mm_per_s": 0.77, "Vzz_1e21_V_per_m2": 1.74, "asymmetry": 0.81, "Vzz_axis": "along c (towards a neighbouring Au)"}, "Gd2": {"isomer_shift_mm_per_s": 0.35, "quadrupole_coupling_mm_per_s": 0.73, "Vzz_1e21_V_per_m2": 1.67, "asymmetry": 0.39, "Vzz_axis": "along b"}}, "mean_isomer_shift_mm_per_s": 0.38}, "structure": {"cell": {"a": 4.293, "b": 4.115, "c": 11.041}, "sites": [["Gd", "2a", 0, 0, 0], ["Gd", "2b", 0.5, 0, 0.2774], ["Au", "2a", 0, 0, 0.7216], ["Ge", "2b", 0.5, 0, 0.5547]], "relaxed_in": "r²SCAN", "starting_structure": "a calculated one from the Open Quantum Materials Database"}, "ground_state": {"method": "r²SCAN", "program": "dft", "energy_above_hull_meV_per_atom": 1, "magnetic_order": "ferromagnetic"}, "notes_on_the_results": {"notes": ["No hyperfine field is given, since in our tests at Eu and Gd its contact part was 3 to 8 times the whole measured field."]}, "run_times": {"this_property": ["r²SCAN single point with electric field gradients, 2 runs (4 atoms, spin-polarised): 6.3 min (4,200 k-points) and 9.0 min (10,200 k-points) on 16 vCPUs (Intel Xeon)."]}}